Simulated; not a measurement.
{"formula": "BaSr3Ca2Mo2O12", "space_group": "R3m", "property": "electric field gradients and quadrupole couplings", "method": {"name": "r²SCAN", "program": "dft", "known_error": "In our tests on 74 crystals, 83 quadrupole couplings of various elements lay typically 10% from the measured ones, and within 25% four times in five, though small ones can be far off."}, "notes": ["The gradients are for atoms at rest. Vzz is the tensor's principal value of largest size. A coupling is the size of eQVzz/h, for the isotope's tabulated quadrupole moment Q (Stone, IAEA, INDC(NDS)-0833, 2021). A site's number counts its element's sites in the structure's order.", "The remaining notes are on the crystal's structure and ground state.", "The gap in r²SCAN is typically 20 to 30% too narrow, by our tests."], "structure": {"cell": {"a": 5.842, "c": 28.94}, "sites": [["Ba", "3a", 0, 0, -0.0011], ["Sr", "3a", 0, 0, 0.2416], ["Sr", "3a", 0, 0, 0.4948], ["Sr", "3a", 0, 0, 0.7472], ["Ca", "3a", 0, 0, 0.1242], ["Ca", "3a", 0, 0, 0.6242], ["Mo", "3a", 0, 0, 0.3753], ["Mo", "3a", 0, 0, 0.8747], ["O", "9b", 0.1568, 0.8432, 0.3394], ["O", "9b", 0.1559, 0.8441, 0.8376], ["O", "9b", 0.1798, 0.8202, 0.58], ["O", "9b", 0.1822, 0.8178, 0.0823]], "relaxed_in": "r²SCAN", "starting_structure": "a calculated one from the Materials Project"}, "values": {"sites": {"Ba": {"Vzz_1e21_V_per_m2": 1.1, "asymmetry": 0.0, "isotope": "137Ba", "quadrupole_coupling_size_MHz": 6.3, "highest_NQR_line_MHz": 3.15}, "Sr1": {"Vzz_1e21_V_per_m2": 1.3, "asymmetry": 0.0, "isotope": "87Sr", "quadrupole_coupling_size_MHz": 9.56, "highest_NQR_line_MHz": 1.59}, "Sr2": {"Vzz_1e21_V_per_m2": -1.39, "asymmetry": 0.0, "isotope": "87Sr", "quadrupole_coupling_size_MHz": 10.3, "highest_NQR_line_MHz": 1.71}, "Sr3": {"Vzz_1e21_V_per_m2": 0.27, "asymmetry": 0.0, "isotope": "87Sr", "quadrupole_coupling_size_MHz": 2.0, "highest_NQR_line_MHz": 0.333}, "Ca1": {"Vzz_1e21_V_per_m2": 0.34, "asymmetry": 0.0, "isotope": "43Ca", "quadrupole_coupling_size_MHz": 0.339, "highest_NQR_line_MHz": 0.073}, "Ca2": {"Vzz_1e21_V_per_m2": -0.99, "asymmetry": 0.0, "isotope": "43Ca", "quadrupole_coupling_size_MHz": 0.977, "highest_NQR_line_MHz": 0.209}, "Mo1": {"Vzz_1e21_V_per_m2": 0.54, "asymmetry": 0.0, "isotope": "95Mo", "quadrupole_coupling_size_MHz": 0.289, "highest_NQR_line_MHz": 0.087}, "Mo2": {"Vzz_1e21_V_per_m2": 0.56, "asymmetry": 0.0, "isotope": "95Mo", "quadrupole_coupling_size_MHz": 0.297, "highest_NQR_line_MHz": 0.089}, "O1": {"Vzz_1e21_V_per_m2": -1.37, "asymmetry": 0.21, "Vzz_axis": "at 12° to its shortest bond (to Mo)", "isotope": "17O", "quadrupole_coupling_size_MHz": 0.848, "highest_NQR_line_MHz": 0.252}, "O2": {"Vzz_1e21_V_per_m2": -1.28, "asymmetry": 0.05, "Vzz_axis": "towards a neighbouring Mo", "isotope": "17O", "quadrupole_coupling_size_MHz": 0.793, "highest_NQR_line_MHz": 0.238}, "O3": {"Vzz_1e21_V_per_m2": -0.98, "asymmetry": 0.57, "Vzz_axis": "towards a neighbouring Mo", "isotope": "17O", "quadrupole_coupling_size_MHz": 0.605, "highest_NQR_line_MHz": 0.172}, "O4": {"Vzz_1e21_V_per_m2": -0.67, "asymmetry": 0.13, "Vzz_axis": "towards a neighbouring Mo", "isotope": "17O", "quadrupole_coupling_size_MHz": 0.418, "highest_NQR_line_MHz": 0.125}}}, "ground_state": {"method": "r²SCAN", "program": "dft", "energy_above_hull_meV_per_atom": 52, "magnetic_order": "none"}, "notes_on_the_results": {"notes": ["By Löwdin's projections, O1's p orbital along the axis of Vzz holds 1.65 electrons, and the two across it 1.64 each on average; O2's p orbital along the axis of Vzz holds 1.64 electrons, and the two across it 1.65 each on average; O3's p orbital along the axis of Vzz holds 1.64 electrons, and the two across it 1.65 each on average. These counts move charge from anions to cations, so they compare only between sites with like neighbours, and to about 0.03 electron. In our tests an imbalance of under 0.2 electron followed the gradient poorly."]}, "run_times": {"this_property": ["r²SCAN single point with electric field gradients (20 atoms, 196 k-points): 28 s on 4 vCPUs (AMD EPYC).", "r²SCAN single point (20 atoms, 196 k-points): 42 s on 4 vCPUs (AMD EPYC).", "Together these used 4.7 vCPU-minutes."]}}